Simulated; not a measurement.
{"series": "Ions by the loss of X from Co(O)X2, in the gas", "what_changes": "the ligand X", "about": "These values are gathered from the members' own records, and the series may have further members that aren't given here. A pair of members is compared in the methods that have both. The methods disagree on it if two put it in opposite orders, each by more than any stated margin, and it's otherwise too close to tell if one is within that margin. Signs are counted likewise. A percentage is null where the mean size is within the margin. Agreement between methods doesn't show that they're right.", "quantities": [{"quantity": "the threshold at 0 K of dissociative attachment, with the electron on what is lost, in eV"}, {"quantity": "the threshold at 0 K of dissociative ionisation, in eV", "methods_and_checks": ["A threshold is the least energy that an electron has to bring for the parts at rest, with no barrier or resonance calculated, and a negative one means that the step gives out energy. Single points in PySCF, in a triple-zeta basis with diffuse functions (quadruple zeta for CCSD(T)), on ωB97X-D3(BJ) structures, with a shared spin–orbit shift and, unless the value is vertical, zero-point energy. A member may never have been made. Each ion has the lowest form that any start reached. Other isomers weren't searched for, and may lie lower. The check that follows covers only the members that are marked as within it. On 16 measured thresholds of dissociative ionisation (of halomethanes, three hydrides and three carbonyls), ωB97M-V is off by a mean of 0.25 eV (2.1%), which passes the limit of 3% that was set beforehand, as do its trends."], "members": [{"member": "e⁻ + Co(O)H2 → Co(O)H⁺ (rearranged) + H + 2 e⁻ (X = H)", "note": "Co(O)H⁺ has 1 stretched or broken Co–H bond (2.43 Å) and 1 new O–H contact at a bonding distance (0.97 Å). So this value isn't comparable with an intact ion's. ωB97M-V is 0.64 eV from CCSD(T) for this value, so the main value is unsure. CCSD(T) is unsure, since its triples move it by 0.99 eV for this value. Its own record has more doubts.", "ωB97M-V": 7.76, "PBE0-D3(BJ)": 7.78, "r²SCAN-D4": 8.92, "B2GP-PLYP-D3(BJ)": 7.01, "CCSD(T)": 8.4}, {"member": "e⁻ + CoOF2 → CoOF⁺ + F + 2 e⁻ (X = F)", "note": "ωB97M-V is 0.51 eV from CCSD(T) for this value, so the main value is unsure. CCSD(T) is unsure, since its triples move it by 0.69 eV for this value. Its own record has more doubts.", "ωB97M-V": 13.96, "PBE0-D3(BJ)": 13.9, "r²SCAN-D4": 14.58, "B2GP-PLYP-D3(BJ)": 15.16, "CCSD(T)": 14.47}, {"member": "e⁻ + CoOCl2 → CoOCl⁺ + Cl + 2 e⁻ (X = Cl)", "note": "The methods disagree on the spin of CoOCl⁺: the sextet is lower in B2GP-PLYP-D3(BJ), by up to 0.60 eV. The relaxed CoOCl⁺ is taken as the quartet in every method. The methods disagree on the spin of CoOCl⁺: the doublet is lower in B2GP-PLYP-D3(BJ), by up to 0.15 eV. The relaxed CoOCl⁺ is taken as the quartet in every method. Its own record has more doubts.", "ωB97M-V": 12.74, "PBE0-D3(BJ)": 12.78, "r²SCAN-D4": 12.98, "B2GP-PLYP-D3(BJ)": 13.0, "CCSD(T)": 12.79}, {"member": "e⁻ + CoOBr2 → CoOBr⁺ (rearranged) + Br + 2 e⁻ (X = Br)", "note": "CoOBr⁺ has 1 new O–Br contact at a bonding distance (1.81 Å). So this value isn't comparable with an intact ion's. ωB97M-V is 0.80 eV from CCSD(T) for this value, so the main value is unsure. CCSD(T) is unsure, since its triples move it by 0.90 eV for this value.", "ωB97M-V": 10.98, "PBE0-D3(BJ)": 11.46, "r²SCAN-D4": 12.59, "B2GP-PLYP-D3(BJ)": 10.94, "CCSD(T)": 11.78}, {"member": "e⁻ + CoOI2 → CoOI⁺ (rearranged) + I + 2 e⁻ (X = I)", "note": "CoOI⁺ has 1 new O–I contact at a bonding distance (1.97 Å). So this value isn't comparable with an intact ion's. The methods disagree on the spin of CoOI2: the quartet is lower in PBE0-D3(BJ) and r²SCAN-D4, by up to 0.56 eV. The relaxed CoOI2 is taken as the sextet in every method. The spin–orbit shift, which is only rough for a transition metal's ions, is 0.31 eV for this value. Its own record has more doubts.", "ωB97M-V": 9.82, "PBE0-D3(BJ)": 10.22, "r²SCAN-D4": 10.71, "B2GP-PLYP-D3(BJ)": 10.49, "CCSD(T)": 10.13}, {"member": "e⁻ + CoO(OH)2 → CoO(OH)⁺ + OH + 2 e⁻ (X = OH, hydroxo)", "note": "ωB97M-V is 0.59 eV from CCSD(T) for this value, so the main value is unsure. CCSD(T) is unsure, since its triples move it by 0.78 eV for this value. Its own record has more doubts.", "ωB97M-V": 12.51, "PBE0-D3(BJ)": 12.48, "r²SCAN-D4": 13.11, "B2GP-PLYP-D3(BJ)": 12.29, "CCSD(T)": 13.1}], "agreement": {"margin": 0.05, "all methods": {"on_each_member's_sign": {"agree": 6, "disagree": 0}, "on_each_pair's_order": {"agree": 14, "disagree": 1}}, "PBE0-D3(BJ) against ωB97M-V": {"on_each_member's_sign": {"agree": 6, "disagree": 0}, "on_each_pair's_order": {"agree": 15, "disagree": 0}, "mean_difference": 0.142, "mean_absolute_difference_as_percent_of_the_mean_size": 1.5, "mean_absolute_difference_in_changes_between_members_as_percent_of_their_mean_size": 9.7}, "r²SCAN-D4 against ωB97M-V": {"on_each_member's_sign": {"agree": 6, "disagree": 0}, "on_each_pair's_order": {"agree": 14, "disagree": 1}, "mean_difference": 0.853, "mean_absolute_difference_as_percent_of_the_mean_size": 7.6, "mean_absolute_difference_in_changes_between_members_as_percent_of_their_mean_size": 21.3}, "B2GP-PLYP-D3(BJ) against ωB97M-V": {"on_each_member's_sign": {"agree": 6, "disagree": 0}, "on_each_pair's_order": {"agree": 15, "disagree": 0}, "mean_difference": 0.187, "mean_absolute_difference_as_percent_of_the_mean_size": 4.6, "mean_absolute_difference_in_changes_between_members_as_percent_of_their_mean_size": 30.8}, "CCSD(T) against ωB97M-V": {"on_each_member's_sign": {"agree": 6, "disagree": 0}, "on_each_pair's_order": {"agree": 14, "disagree": 1}, "mean_difference": 0.483, "mean_absolute_difference_as_percent_of_the_mean_size": 4.3, "mean_absolute_difference_in_changes_between_members_as_percent_of_their_mean_size": 11.7}}}, {"quantity": "the threshold at 0 K of dissociative attachment, with the electron on what remains, in eV"}]}